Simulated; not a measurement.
{"formula": "Sr2CaTe3", "space_group": "P-3m1", "property": "relaxed structure and formation energy", "method": {"name": "r²SCAN+rVV10", "program": "dft", "known_error": "On compounds with a large volume per atom in our tests, it missed measured formation enthalpies by 0.06 eV per atom and volumes by 1.7% on average. Its competing phases and elements may have used one too. Put on one zero, their energies agreed within 0.13 meV per atom in nine of ten, but about one magnetic run in fifty ended in another state."}, "notes": ["A learned potential took the relaxation's first steps, and DFT finished it. No distortion of lower symmetry was looked for, except any that an order of spins or orbitals brings, so the crystal may be unstable against one.", "The values with spin–orbit coupling rest on a further run, with no atom moved. All the others leave it out.", "The hull is built from a list of measured and predicted phases of these elements, in the same method. Most of those were relaxed by a learned potential and then loosely by DFT, which in a few left the potential's cell as it was.", "A label such as Te1 counts that element's sites, in the structure's order.", "The formation energy is relative to fcc Sr (ferromagnetic in r²SCAN+rVV10, unlike the real metal; the moments lower that metal by about 8 meV per Sr atom), fcc Ca and trigonal Te.", "Our list of phases has no other structure of this formula, so none was compared.", "The gap in r²SCAN+rVV10 is typically 20 to 30% too narrow, by our tests.", "With spin–orbit coupling a gap in r²SCAN+rVV10 is usually too narrow, so it needn't be nearer the real one than the gap without."], "structure": {"cell": {"a": 4.637, "c": 11.369}, "sites": [["Sr", "2d", "1/3", "2/3", 0.3283], ["Ca", "1a", 0, 0, 0], ["Te", "1b", 0, 0, 0.5], ["Te", "2d", "1/3", "2/3", 0.8442]], "relaxed_in": "r²SCAN+rVV10", "before_relaxation": {"source": "a calculated one from the Open Quantum Materials Database", "space_group": "P-3m1", "cell": {"a": 4.67, "c": 11.437}, "sites": [["Sr", "2d", "1/3", "2/3", 0.3281], ["Ca", "1a", 0, 0, 0], ["Te", "1b", 0, 0, 0.5], ["Te", "2d", "1/3", "2/3", 0.8448]]}}, "values": {"formation_energy_eV_per_atom": -1.996, "energy_above_hull_meV_per_atom": 6, "cohesive_energy_eV_per_atom": 4.27, "band_gap_eV": 2.0, "gap_is_direct": false, "least_direct_gap_eV": 2.87, "density_g_per_cm3": 4.69, "volume_Å3_per_atom": 35.29, "magnetic_order": "none", "formation_energy_with_spin_orbit_eV_per_atom": -1.988, "band_gap_with_spin_orbit_eV": 1.73, "least_direct_gap_with_spin_orbit_eV": 2.64, "dimensions_of_bonding": 3, "is_polar": false, "nearest_neighbours_Å": {"Ca–Te": 3.21, "Sr–Te": 3.31}, "neighbours": {"Sr": "6 Te (3 at 3.31 and 3 at 3.32 Å) [SrTe₆ octahedron]", "Ca": "6 Te at 3.21 Å [CaTe₆ octahedron]", "Te1": "6 Sr at 3.31 Å", "Te2": "3 Ca at 3.21 Å and 3 Sr at 3.32 Å"}, "lowest_mixture_of_other_formulas": [{"formula": "SrTe", "space_group": "Fm-3m", "share_of_atoms": 0.667, "formation_energy_eV_per_atom": -2.04, "structure_is_from": "the Materials Project"}, {"formula": "CaTe", "space_group": "Fm-3m", "share_of_atoms": 0.333, "formation_energy_eV_per_atom": -1.927, "structure_is_from": "the Materials Project"}], "energy_above_that_mixture_meV_per_atom": 6}, "notes_on_the_results": {"notes": ["Through its 6 Te, Sr shares edges with 9 Sr and 3 Ca, and corners with 3 Sr (Sr–Te–Sr 180°) and 3 Ca. Through its 6 Te, Ca shares edges with 6 Sr and 6 Ca, and corners with 6 Sr.", "The relaxed crystal is itself among the listed phases, one from OQMD.", "No moments survive from a start with parallel spins.", "The band gap is indirect, from Γ to M. The least direct gap lies at M."]}, "run_times": {"relaxation_and_ground_state": ["The learned potential PET-MAD, first guess at the structure, which DFT may not use (6 atoms): 19 s on 4 vCPUs (AMD EPYC).", "r²SCAN+rVV10 single point, 2 runs (6 atoms): 6 s (36 k-points) and 7 s (50 k-points, spin-polarised) on 4 vCPUs (AMD EPYC).", "r²SCAN+rVV10 relaxation (6 atoms, 50 k-points, 5 steps): 10 s on 4 vCPUs (AMD EPYC).", "r²SCAN+rVV10 relaxation (6 atoms, 243 k-points, 3 steps): 7 s on 16 vCPUs (AMD EPYC).", "r²SCAN+rVV10 single point with band energies, 2 runs (6 atoms, 50 k-points): 9 s (bands at 20 k-points) and 13 s (bands at 52 k-points) on 4 vCPUs (AMD EPYC).", "r²SCAN+rVV10+SOC single point with band energies (6 atoms, 36 k-points, bands at 9 k-points): 12 s on 4 vCPUs (AMD EPYC).", "r²SCAN+rVV10+SOC single point with band energies (6 atoms, 36 k-points, with a search for the band edges over many further k-points): 9 s on 16 vCPUs (AMD EPYC).", "Together these used 9.3 vCPU-minutes."]}}